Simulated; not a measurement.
{"formula": "BaAu2SnS4", "space_group": "C222_1", "property": "point defect", "of": {"defect": "K on Ba's site"}, "method": {"name": "r²SCAN+rVV10 supercell at one k-point, searched from several starting structures in PBEsol, corrected for its size, and set against HSE06's band edges", "program": "VASP 6.6.1, with our DFT code for the band edges and the permittivity, and pydefect 0.10.1 for the correction", "known_error": "Twenty-four acceptors' levels were 0.26 eV from measured ones on average, and mostly too deep; formation energies were 0.5 eV off for Schottky and Frenkel pairs, nearly all in halides, and a like calculation of neutral oxygen vacancies was 0.8 eV off."}, "notes": ["Charges from +1 to −1 were calculated, in a supercell of 48 atoms whose images lie 11.0 Å apart. There, at one mean-value k-point, away from Γ, VASP relaxed ten defect structures with PBEsol, and then, with r²SCAN+rVV10, the best at each charge that the defect held. A relaxation stops, often at its first step in the second functional, once it is predicted to gain under 4 meV more in the first or 8 meV in the second, and that gain is counted. One that runs out of steps may have up to 50 meV left. The size correction (after Kumagai and Oba) uses a static permittivity of 9.9 to 13.0 by axis.", "Only the nearest neighbours are listed, so longer bonds may be left out."], "caution": "Some of these results are doubtful; see the notes after them.", "structure": {"cell": {"a": 6.709, "b": 10.991, "c": 10.955}, "sites": [["Ba", "4b", 0, 0.2201, 0.25], ["Au", "8c", 0.003, 0.0932, 0.5971], ["Sn", "4a", 0.499, 0, 0], ["S", "8c", 0.2152, 0.3222, 0.0055], ["S", "8c", 0.2137, 0.4885, 0.3202]], "relaxed_in": "r²SCAN+rVV10", "starting_structure": "a calculated one from the Open Quantum Materials Database"}, "values": {"host_band_gap_eV": 1.48, "stable_charges": [0, -1], "transition_levels": [{"charges": "0/-1", "above_valence_band_eV": 0.05, "below_conduction_band_eV": 1.43, "kind": "shallow acceptor"}], "formation_energy_with_fermi_level_at_valence_band_top_eV": {"0": 0.51, "-1": 0.56}, "formation_energy_with_fermi_level_in_mid_gap_eV": -0.18, "growth_for_these_energies": {"favours_the_defect": "most", "chemical_potentials_from_elements_at_0_K_eV": {"K": -2.42, "Ba": -5.04}, "in_equilibrium_with": ["solid AuS from our own calculations", "solid KAuSnS₃ from the Materials Project"]}}, "ground_state": {"method": "r²SCAN+rVV10", "program": "our DFT code", "energy_above_hull_meV_per_atom": 0, "magnetic_order": "none"}, "notes_on_the_results": {"notes": ["Aligned by the mean electrostatic potential, HSE06's valence-band top lies 0.28 eV below r²SCAN+rVV10's, and its conduction-band bottom 0.22 eV above r²SCAN+rVV10's, whose gap is 0.98 eV with the supercell's settings. These values leave out spin–orbit coupling, which narrows the ground state's gap by 0.08 eV. Unless it is said below, a deep level stays put while those edges move, so its depth changes by that edge's shift.", "The level (0/−1) is shallow: no deeper state of its hole was found by a search that began in PBEsol, and a hydrogen-like model with a calculated band mass of 0.49 free-electron masses binds it by roughly 0.05 eV.", "At a charge of −1, it has 8 S at 3.25 to 3.48 Å and 2 Au at 3.83 Å, where Ba had 8 S at 3.24 to 3.42 Å and 2 Au at 3.83 Å.", "These numbers aren't settled, and are only for information. With the Fermi level at the valence-band top, the formation energy came out at 2.08 eV at a charge of +1.", "With the Fermi level less than 0.92 eV below the conduction-band bottom its energy is below zero, so it would form until it had pushed the Fermi level back.", "The remaining notes are on the crystal's structure and ground state.", "At its size, the gap in r²SCAN+rVV10 is typically 20 to 40% too narrow, by our tests, and can be under half the real one."]}, "run_times": {"this_property": ["Our DFT code, r²SCAN single point, 2 runs (16 atoms): 16 s (32 k-points) and 35 s (108 k-points) on 4 vCPUs (AMD EPYC).", "Our DFT code, r²SCAN single point with band energies (16 atoms, 32 k-points, bands at 54 k-points): 18 s on 16 vCPUs (AMD EPYC).", "Our DFT code, r²SCAN single point with band energies, 2 runs (16 atoms): 30 s (63 k-points, bands at 4 k-points) and 47 s (32 k-points, bands at 8 k-points) on 4 vCPUs.", "Our DFT code, HSE06 single point with band energies (16 atoms, 63 k-points, bands at 1 k-point): 1.9 min on 32 vCPUs (AMD EPYC).", "Our DFT code, r²SCAN DFPT Γ-point phonons, permittivity and Born charges with their ground state (16 atoms, 75 k-points, further k-points of its own for the field's response): 2.8 min on 16 vCPUs (AMD EPYC).", "pydefect, finite-size charge corrections, 9 runs: 2 to 3 s each on 4 vCPUs (Intel Xeon), summing to 20 s.", "Its runs, timed or not, include those on the perfect crystal, and any on an element, but not those behind its hull of competing phases."]}}